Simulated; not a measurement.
{"formula": "LaNi2Sn2", "space_group": "P4/nmm", "property": "electron–phonon coupling and superconductivity", "method": {"name": "An attempt at harmonic phonons and their coupling to the electrons by linear response in r²SCAN, without spin–orbit coupling", "program": "dft", "known_error": "In our tests, several metals that have been made had an imaginary phonon in PBEsol, and of the 48 that didn't, three had one in r²SCAN."}, "structure": {"origin_choice": 2, "cell": {"a": 4.469, "c": 10.17}, "sites": [["La", "2c", 0.25, 0.25, 0.2396], ["Ni", "2a", 0.75, 0.25, 0], ["Ni", "2c", 0.25, 0.25, 0.6266], ["Sn", "2b", 0.75, 0.25, 0.5], ["Sn", "2c", 0.25, 0.25, 0.8767]], "relaxed_in": "r²SCAN", "starting_structure": "a calculated one from the Materials Project"}, "values": {"electron_phonon_coupling_lambda": null, "superconducting_temperature_K": null}, "ground_state": {"method": "r²SCAN", "program": "dft", "energy_above_hull_meV_per_atom": 0, "magnetic_order": "none"}, "notes_on_the_results": {"notes": ["No value is given. In r²SCAN it has an imaginary harmonic phonon, of 3.6i meV at Γ. The crystal may distort, or be held by its atoms' own motion, or the functional may be wrong. A mode this small can also come from too few k-points. Over the two modes of that frequency, Ni has 64% of the atoms' mean square displacement and Sn 30%. That displacement is 100% in the plane of a and b. Of the mean square motion between Ni and its nearest neighbours (Sn), 2% is along the bonds and the rest across them."]}, "run_times": {"this_property": ["r²SCAN single point, 2 runs (10 atoms): 8 s (75 k-points) and 22 s (432 k-points) on 4 vCPUs (AMD EPYC).", "r²SCAN relaxation (10 atoms, 196 k-points, 3 steps): 12 s on 16 vCPUs (AMD EPYC).", "r²SCAN DFPT electron–phonon coupling with its ground state, Boltzmann resistivity and Eliashberg equations, stopped early after an imaginary phonon (10 atoms, 216 k-points, 8-point q-mesh): 1.9 min on 60 vCPUs (Intel Xeon).", "Together these used 2.0 vCPU-hours."]}}